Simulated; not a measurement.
{"reaction": "[Ga(H₂O)₆]³⁺ + C₄H₄NO₂⁻ ⇌ [Ga(C₄H₅NO₂)(OH)(H₂O)₄]²⁺ + H₂O", "what": "Binding of C₄H₄NO₂⁻, to give Ga(III) with 1 × succinimidate, at a net charge of +2", "ligand": {"name": "succinimidate", "as_a_neutral_molecule": "C₄H₅NO₂", "SMILES_without_its_movable_protons,_and_with_its_donors_numbered": "[O:2]=C1CCC(=[O:3])[N-:1]1"}, "about": "An equilibrium in water at 25 °C and infinite dilution, of the sort that decides what wet etches, cleans and polishes dissolve and keep in solution. A complex here has one central atom, and is given in its lowest form found, with whatever number of bound waters that has. Ions and ligands are crossed to fill series, so many of these species would really precipitate, polymerise or react further, or form too slowly to be seen, and none of that is considered.", "series": ["Binding of C₄H₄NO₂⁻, to give M(III) with 1 × succinimidate, at a net charge of +2", "Binding of L, with a charge of −1, to give Ga(III) with 1 × L, at a net charge of +2", "Binding of C₄H₄NO₂⁻, to give Ga(III) with n × succinimidate, at a net charge of +3 − n"], "method": {"solvent": "There are two models of the water, both inside a continuum. The fuller one gives each solute 12 explicit outer waters, beyond any that are bound to its centre. The other has no outer waters. The continuum has no hydrogen bonds, and hydrates small or highly charged ions too weakly, so without outer waters a reaction that neutralises charge is often too favourable by many powers of ten.", "structures": "The learned potential OrbMol-v2, with a cheap continuum and corrections from DFT, searched the number of bound waters, the donors, the protons' places, the shape and the conformation. The lowest forms were then relaxed in B3LYP-D4 by PySCF, in C-PCM water with SMD's radii, with def2-SVP on H to F, def2-TZVP on heavier atoms (less the main groups' f functions), and diffuse functions on N, chalcogens and halogens. They were ranked by their free energy in ωB97M-V, the main method, less 8 kJ/mol for each bound water, which is our estimate of its gain from outer waters. The lowest was given outer waters, as were any close second and any likely form with one or two more bound waters, which may last only among outer ones. The lowest of those was then taken, by that method and the potential's vibrations, or by DFT's own where those were in doubt. It's used in every method. The model with no outer waters uses the form from which that cluster was begun, which needn't be its own lowest. Except under its clusters, a species is described below as it is with no outer waters.", "outer_waters": "The learned potential searched about 250 arrangements of the outer waters on that form, and B3LYP-D4 relaxed the whole of the likeliest cluster in which the solute keeps its protons and ligands. Its vibrations are from one-sided differences of DFT's forces, less the potential's estimate of their anharmonic error. A solute X has the chemical potential of X(H₂O)₁₂, less that of (H₂O)₁₂ at a twelfth of the liquid's concentration. One minimum so stands for the liquid's many arrangements. Bound waters may come off as it relaxes, which leaves more than 12 outer ones, and those further ones are subtracted at water's own chemical potential. The solute's conformation isn't searched again among the waters, so it may keep an inner hydrogen bond that they would really open. A free ligand, or an ion with only water's ligands, usually has the mean of two or three independent searches. Any CCSD(T) value with outer waters is ωB97M-V's, plus what CCSD(T) changes in the reaction without them, in which each proton is for this counted as H₃O⁺ less H₂O. There is none if a species has another form among the waters.", "free_energies": "All methods share the terms for nuclear motion: a rigid rotor with B3LYP-D4's unscaled harmonic vibrations, from differences of its forces, with Grimme's free-rotor entropy for modes under about 100 cm⁻¹. Small imaginary wavenumbers, which waters' nearly free turns often give, count as real. The terms include the spin's multiplicity and the symmetry number, which for a complex and its clusters is that of its donors on the nearest ideal polyhedron, halved if it's chiral and its ligand isn't. A linear complex has the whole molecule's, if that is larger. Other forms, conformers and orbital degeneracy aren't counted. Solutes are at 1 mol/L, and water is the pure liquid.", "energies": "Final energies are single points by PySCF, in the def2-TZVPD basis with density fitting, in SMD's continuum of water at 25 °C, with SMD18's radii for Br and I and at least 2 Å for each metal. Elements past Kr have def2's scalar-relativistic core potentials, and there is no other relativity, no spin–orbit coupling and no counterpoise correction. The second continuum is C-PCM, with 1.2 times the van der Waals radii (1.32 Å for H, and at least 2.4 Å for metals) and no surface tensions. The values in a vacuum are on the same structures. There most ions with two or more negative charges don't bind their last electrons, which only the basis holds in. CCSD(T) is a composite estimate of its basis limit in a vacuum, with ωB97M-V's solvation energy added: Hartree–Fock in quadruple zeta, MP2's correlation extrapolated from triple and quadruple zeta (both by PySCF), and Psi4's DLPNO-CCSD(T) less its local MP2 in triple zeta, with its normal cut-offs, but for a tight one on pairs and looser ones on triples. The bases are jun-cc-pV(n+d)Z for H, B to F and Al to Cl, cc-pwCVnZ for the d block, and aug-cc-pwCVnZ less its highest diffuse shell for the heavier p block, with core potentials from Cu on. The d block's outer cores and the heavier p block's d shells are correlated, and other cores are frozen. On 14 small reactions of ours, the local approximation was 0.014 eV (0.6% of their mean size) from canonical CCSD(T) on average, and at most 0.04 eV (3%), and bound every complex a little too weakly.", "water": "With outer waters, a water molecule's chemical potential is the step from (H₂O)₁₂ to (H₂O)₁₃, by the means of about 16 searches of each. Without them, it's that of one molecule in the continuum, at 55.34 mol/L.", "properties": "Charges, spins and Wiberg's bond orders are of ωB97M-V's orbitals in SMD, in intrinsic atomic orbitals that are built on the free atoms' Hartree–Fock orbitals. The frontier levels are that calculation's too, where the lowest empty one is often a diffuse state, and the dipole is about the centre of mass.", "tests": "Of 464 species that were searched again with twice the starts, 13 came out over 14 kJ/mol lower with outer waters, which is 2.5 powers of ten in a constant, and 13 as much higher. The largest fall was 25 kJ/mol. Of 925 searches of outer waters on ions that had several, 1 ended over 25 kJ/mol above their middle one, or the lower of two. Such a stray is left out, but wouldn't be noticed in a complex with a ligand, which nearly always has only one. In 189 reactions with no outer waters, ωB97M-V/def2-QZVPPD was 2.9 kJ/mol from the main method on average (4.2% of their free energies' mean size). In 189 reactions with no outer waters, ωB97M-V by Psi4 was 0.9 kJ/mol from the main method on average (1.3% of their free energies' mean size).", "runs": "The runs below include those on rival forms, whose warnings needn't apply to the forms that are used."}, "doubts": ["Some of these results are doubtful; see the notes after them."], "results": [{"model": "with 12 outer waters", "equation": "[Ga(H₂O)₆]³⁺ + C₄H₄NO₂⁻ ⇌ [Ga(C₄H₅NO₂)(OH)(H₂O)₄]²⁺ + H₂O", "known_error": "Against 553 binding constants that were measured, or follow from measured constants, ωB97M-V's values with 12 outer waters were 2.5 powers of ten off on average (50% of their mean size), with a mean error of +1.8. The other methods' average misses were: PBE0-D3(BJ) 3.3, r²SCAN-D4 2.9, CCSD(T) 2.5 (on 131). Between like-charged cases that differ only in the ion or the ligand, the 2741 changes were off by 67% of their measured mean size, and 92% of the 1754 of a power of ten or more had the right sign. Within one oxidation state, the 2708 changes were off by 67% of their measured mean size, and 92% of the 1736 of a power of ten or more had the right sign. The check of ωB97M-V, whose marks were 2 powers of ten, 50% and 85%, was missed. For the 270 with a ligand that we class, like this one, as binding by one donor, the mean error was +0.3, with a standard deviation of 1.9. For the 51 with this case's charges, the mean error was +0.3, with a standard deviation of 2.1. For the 7 with this ion, the mean error was +3.3, with a standard deviation of 3.2. Too few have this ligand to give an error for those.", "scatter": "Independent searches of one solute's outer waters scatter by about 6 kJ/mol, which here is a standard deviation of about 1.3 in the value.", "log₁₀ K of binding": {"ωB97M-V": 4.6, "PBE0-D3(BJ)": 5.7, "r²SCAN-D4": 5.4, "CCSD(T)": 5.6}, "agreement": "The 4 methods agree in sign, and span 1.1, or 24% of ωB97M-V's value. They share the structures and the model of the water, whose errors aren't in that spread."}, {"model": "with no outer waters", "equation": "[Ga(H₂O)₆]³⁺ + C₄H₄NO₂⁻ ⇌ [Ga(C₄H₅NO₂)(OH)(H₂O)₄]²⁺ + H₂O", "known_error": "Against 553 binding constants that were measured, or follow from measured constants, ωB97M-V's values with no outer waters were 9.3 powers of ten off on average (185% of their mean size), with a mean error of +9.3. The other methods' average misses were: PBE0-D3(BJ) 10.0, r²SCAN-D4 10.1, LC-ωPBE-D3(BJ) 10.4, CCSD(T) 9.1 (on 188). Between like-charged cases that differ only in the ion or the ligand, the 2741 changes were off by 121% of their measured mean size, and 93% of the 1754 of a power of ten or more had the right sign. Within one oxidation state, the 2708 changes were off by 120% of their measured mean size, and 93% of the 1736 of a power of ten or more had the right sign. The check of ωB97M-V, whose marks were 2 powers of ten, 50% and 85%, was missed. For the 270 with a ligand that we class, like this one, as binding by one donor, the mean error was +6.9, with a standard deviation of 5.1. For the 51 with this case's charges, the mean error was +10.5, with a standard deviation of 5.4. For the 7 with this ion, the mean error was +16.2, with a standard deviation of 8.6. Too few have this ligand to give an error for those.", "log₁₀ K of binding": {"ωB97M-V": 15.3, "PBE0-D3(BJ)": 15.7, "r²SCAN-D4": 15.6, "LC-ωPBE-D3(BJ)": 16.2, "CCSD(T)": 16.2}, "agreement": "The 5 methods agree in sign, and span 0.9, or 6% of ωB97M-V's value. They share the structures and the model of the water, whose errors aren't in that spread.", "in_another_continuum": {"ωB97M-V in C-PCM": 25.7}}], "free_energy's_parts_kJ_per_mol": {"ωB97M-V energy in a vacuum": -1411.3, "ωB97M-V SMD solvation": 1314.4, "B3LYP-D4 nuclear motion, with spin and symmetry": 9.6, "total with no outer waters": -87.2, "ωB97M-V change to the model with outer waters": 60.7, "total with 12 outer waters": -26.5}, "species": [{"species": "[Ga(H₂O)₆]³⁺", "spin": "singlet", "coordination_number": 6, "shape": "octahedral", "bonds_to_the_centre": [{"donor": "H₂O", "B3LYP-D4_lengths_Å": [1.991, 1.992, 1.993, 1.997, 1.997, 1.997], "ωB97M-V_bond_orders": [0.4, 0.4, 0.4, 0.41, 0.41, 0.41]}], "ωB97M-V_charges_e": {"Ga": 1.45, "H₂O, on average": 0.26}, "most_positive_proton": {"on": "O", "ωB97M-V_charge_e": 0.459, "B3LYP-D4_bond_length_Å": 0.974}, "ωB97M-V_levels_eV": {"highest filled": -13.334, "lowest empty": 0.024}, "ωB97M-V_dipole_D": 5.44, "ωB97M-V_SMD_solvation_energy_kJ_per_mol": -2002.0, "CCSD_T1_diagnostic": 0.0099, "B3LYP-D4_zero_point_energy_kJ_per_mol": 399.4, "symmetry_number": 24, "searched": {"relaxations by the learned potential": 264, "constitutions ranked by DFT": 7, "forms that DFT began to relax": 4}, "its_clusters_with_outer_waters": [{"hydrogen_bonds_given_to_the_outer_waters": 12, "hydrogen_bonds_taken_from_them": 1, "ωB97M-V_charge_on_them_e": 1.03, "B3LYP-D4_bonds_to_the_centre_Å": {"H₂O": [1.981, 1.985, 1.989, 1.994, 2.031, 2.034]}, "ωB97M-V_chemical_potential_less_that_with_no_outer_waters_kJ_per_mol": -91.6}, {"hydrogen_bonds_given_to_the_outer_waters": 12, "hydrogen_bonds_taken_from_them": 2, "ωB97M-V_charge_on_them_e": 1.04, "B3LYP-D4_bonds_to_the_centre_Å": {"H₂O": [1.981, 1.982, 1.991, 1.997, 2.013, 2.026]}, "ωB97M-V_chemical_potential_less_that_with_no_outer_waters_kJ_per_mol": -92.7}, {"hydrogen_bonds_given_to_the_outer_waters": 12, "hydrogen_bonds_taken_from_them": 1, "ωB97M-V_charge_on_them_e": 1.04, "B3LYP-D4_bonds_to_the_centre_Å": {"H₂O": [1.988, 1.988, 1.991, 1.993, 2.008, 2.031]}, "ωB97M-V_chemical_potential_less_that_with_no_outer_waters_kJ_per_mol": -103.5}]}, {"species": "C₄H₄NO₂⁻", "spin": "singlet", "ωB97M-V_most_negative_donor's_charge_e": -0.7, "ωB97M-V_levels_eV": {"highest filled": -9.296, "lowest empty": 1.234}, "ωB97M-V_dipole_D": 8.16, "ωB97M-V_SMD_solvation_energy_kJ_per_mol": -280.3, "CCSD_T1_diagnostic": 0.0166, "B3LYP-D4_zero_point_energy_kJ_per_mol": 205.7, "symmetry_number": 2, "searched": {"relaxations by the learned potential": 132, "constitutions ranked by DFT": 1, "forms that DFT began to relax": 1}, "its_clusters_with_outer_waters": [{"hydrogen_bonds_given_to_the_outer_waters": 0, "hydrogen_bonds_taken_from_them": 6, "ωB97M-V_charge_on_them_e": -0.41, "ωB97M-V_chemical_potential_less_that_with_no_outer_waters_kJ_per_mol": -4.5}, {"hydrogen_bonds_given_to_the_outer_waters": 0, "hydrogen_bonds_taken_from_them": 6, "ωB97M-V_charge_on_them_e": -0.41, "ωB97M-V_chemical_potential_less_that_with_no_outer_waters_kJ_per_mol": -7.5}, {"hydrogen_bonds_given_to_the_outer_waters": 0, "hydrogen_bonds_taken_from_them": 6, "ωB97M-V_charge_on_them_e": -0.41, "ωB97M-V_chemical_potential_less_that_with_no_outer_waters_kJ_per_mol": -3.2}]}, {"species": "[Ga(C₄H₅NO₂)(OH)(H₂O)₄]²⁺", "spin": "singlet", "coordination_number": 6, "shape": "octahedral", "opposite_each_other": ["H₂O and H₂O", "H₂O and OH", "H₂O and carbonyl O of C₄H₅NO₂"], "bonds_to_the_centre": [{"donor": "carbonyl O of C₄H₅NO₂", "B3LYP-D4_lengths_Å": [2.023], "ωB97M-V_bond_orders": [0.39]}, {"donor": "OH", "B3LYP-D4_lengths_Å": [1.862], "ωB97M-V_bond_orders": [0.64]}, {"donor": "H₂O", "B3LYP-D4_lengths_Å": [2.031, 2.033, 2.046, 2.052], "ωB97M-V_bond_orders": [0.37, 0.37, 0.36, 0.36]}], "ωB97M-V_charges_e": {"Ga": 1.36, "C₄H₅NO₂": 0.2, "OH": -0.51, "H₂O, on average": 0.23}, "the_ligands'_movable_protons_are_on": {"amide N": 1}, "most_positive_proton": {"on": "O", "ωB97M-V_charge_e": 0.452, "B3LYP-D4_bond_length_Å": 0.973}, "ωB97M-V_levels_eV": {"highest filled": -10.769, "lowest empty": 0.233}, "ωB97M-V_dipole_D": 20.04, "ωB97M-V_SMD_solvation_energy_kJ_per_mol": -937.1, "CCSD_T1_diagnostic": 0.0134, "B3LYP-D4_zero_point_energy_kJ_per_mol": 542.8, "symmetry_number": 1, "searched": {"relaxations by the learned potential": 220, "constitutions ranked by DFT": 22, "forms that DFT began to relax": 9}, "other_forms": [{"form": "[Ga(C₄H₄NO₂)(H₂O)₅]²⁺", "spin": "singlet", "shape": "octahedral", "donors": {"amide N of C₄H₄NO₂": 1, "H₂O": 5}, "free_energy_above_it_with_no_outer_waters_kJ_per_mol": {"ωB97M-V": -7.9, "PBE0-D3(BJ)": -14.3, "r²SCAN-D4": -12.1, "LC-ωPBE-D3(BJ)": -10.4}}], "B3LYP-D4_harmonic_wavenumbers_cm⁻¹": "28 59 90 98 102 107 129 131 136 149 160 161 186 187 198 204 216 217 222 260 314 351 384 410 453 473 477 498 508 549 572 573 591 662 673 695 703 708 728 820 834 871 903 964 1010 1011 1155 1195 1220 1268 1311 1376 1392 1405 1443 1570 1578 1581 1590 1669 1800 3078 3083 3124 3129 3138 3716 3720 3721 3725 3790 3795 3795 3798 3811", "B3LYP-D4_atoms_Å": "Ga 0.000 0.000 0.000; O 1.967 -0.471 -0.011; C 2.513 -1.592 0.040; C 3.994 -1.828 0.101; C 4.126 -3.356 0.142; C 2.702 -3.871 0.097; O 2.312 -5.021 0.104; N 1.850 -2.765 0.044; H 4.462 -1.363 -0.780; H 4.395 -1.321 0.992; H 4.607 -3.729 1.059; H 4.678 -3.771 -0.714; O -0.608 -1.744 -0.234; O 0.095 0.341 -2.002; O -0.010 -0.070 2.045; O -1.819 0.947 0.060; O 0.758 1.876 0.182; H -1.434 -1.914 0.244; H 0.042 1.264 -2.306; H -2.383 0.707 0.816; H 1.625 1.945 0.617; H -0.587 -0.751 2.431; H -0.203 0.759 2.517; H 0.807 -2.769 -0.013; H 0.180 2.540 0.595; H -0.538 -0.171 -2.535; H -2.367 0.828 -0.736", "forms_compared_with_outer_waters": {"about": "Each is from its own search, and as DFT left it. Their free energies are by ωB97M-V and the learned potential's vibrations, and are unsure by about 10 kJ/mol. ", "forms": [{"form": "[Ga(C₄H₅NO₂)(OH)(H₂O)₄]²⁺", "spin": "singlet", "shape": "octahedral", "donors": {"carbonyl O of C₄H₅NO₂": 1, "OH": 1, "H₂O": 4}, "the_ligands'_movable_protons_are_on": {"amide N": 1}, "free_energy_kJ_per_mol": 0}, {"form": "[Ga(C₄H₄NO₂)(H₂O)₅]²⁺", "spin": "singlet", "shape": "octahedral", "donors": {"amide N of C₄H₄NO₂": 1, "H₂O": 5}, "free_energy_kJ_per_mol": 12}]}, "its_clusters_with_outer_waters": [{"hydrogen_bonds_given_to_the_outer_waters": 9, "hydrogen_bonds_taken_from_them": 3, "ωB97M-V_charge_on_them_e": 0.64, "B3LYP-D4_bonds_to_the_centre_Å": {"carbonyl O of C₄H₅NO₂": [2.091], "OH": [1.897], "H₂O": [1.997, 2.016, 2.03, 2.034]}, "ωB97M-V_chemical_potential_less_that_with_no_outer_waters_kJ_per_mol": -49.3}], "the_first_cluster's_B3LYP-D4_atoms_Å": "Ga 0.000 0.000 0.000; O 1.941 -0.776 0.000; C 2.322 -1.949 -0.148; C 3.749 -2.419 -0.094; C 3.652 -3.930 -0.344; C 2.170 -4.200 -0.518; O 1.621 -5.264 -0.736; N 1.495 -2.992 -0.386; H 4.329 -1.877 -0.856; H 4.170 -2.157 0.889; H 4.025 -4.537 0.493; H 4.179 -4.258 -1.252; O -0.793 -1.670 -0.423; O 0.288 0.423 -1.950; O -0.035 -0.249 1.981; O -1.718 1.081 0.007; O 1.046 1.701 0.384; H -1.547 -1.915 0.150; H 0.071 1.367 -2.214; H -2.427 0.745 0.653; H 1.762 1.584 1.088; H -0.559 -0.979 2.402; H -0.186 0.570 2.538; H 0.461 -2.806 -0.448; H 0.465 2.443 0.694; H -0.287 -0.163 -2.510; H -2.162 1.118 -0.883; O -2.641 0.406 4.196; H -1.889 1.037 4.090; H -3.133 0.688 4.982; O 1.991 2.357 4.593; H 2.256 3.268 4.801; H 2.207 1.843 5.388; O -2.945 1.125 -2.399; H -2.570 1.807 -2.979; H -3.898 1.306 -2.376; O -0.174 2.942 -2.647; H -0.814 3.350 -2.044; H 0.708 3.268 -2.341; O -3.598 0.219 1.582; H -3.551 -0.752 1.428; H -3.348 0.330 2.528; O -1.545 -1.298 -2.977; H -2.224 -0.599 -2.899; H -1.398 -1.591 -2.038; O -2.987 -2.438 1.199; H -2.531 -2.505 2.071; H -3.531 -3.234 1.107; O 2.325 3.291 -1.593; H 2.580 4.120 -1.160; H 2.014 2.710 -0.867; O -0.865 3.426 1.192; H -1.038 4.332 0.895; H -1.457 2.835 0.680; O -0.493 1.903 3.469; H -0.643 2.605 2.800; H 0.346 2.130 3.933; O 2.955 1.422 2.155; H 2.661 1.714 3.048; H 3.143 0.474 2.244; O -1.535 -1.960 3.428; H -1.977 -1.213 3.901; H -1.103 -2.503 4.103"}], "notes_on_the_results": {"doubts": ["C₄H₄NO₂⁻: In a cluster with outer waters: It has an imaginary wavenumber of 110i cm⁻¹, which was counted as real, so it may not be a minimum."]}, "run_times": ["a search by a learned potential (OrbMol-v2, with a cheap continuum), with single points by B3LYP-D4 in C-PCM water in PySCF, 3 runs (3 to 22 atoms): 18 to 231 s each on 8 vCPUs (AMD EPYC).", "relaxation of the likeliest forms by B3LYP-D4 in C-PCM water, in PySCF, 2 runs (19 to 27 atoms): 287 to 923 s each on 8 vCPUs (AMD EPYC, Intel Xeon).", "a search by a learned potential (OrbMol-v2, with a cheap continuum), with single points and forces by B3LYP-D4 in C-PCM water in PySCF (22 atoms): 124 s on 8 vCPUs (Intel Xeon).", "relaxation of the likeliest forms by B3LYP-D4 in C-PCM water, in PySCF, 2 runs (3 to 11 atoms): 17 to 37 s each on 4 vCPUs (AMD EPYC).", "vibrations by B3LYP-D4 in C-PCM water, in PySCF, 2 runs (3 to 11 atoms): 5 to 181 s each on 4 vCPUs (AMD EPYC).", "def2-TZVPD single points in PySCF, in four functionals in SMD water, and in ωB97M-V also in C-PCM and a vacuum, 5 runs (3 to 19 atoms): 11 to 355 s each on 4 vCPUs (AMD EPYC, Intel Xeon).", "vibrations by B3LYP-D4 in C-PCM water, in PySCF, 3 runs (19 to 27 atoms): 291 to 1,191 s each on 16 vCPUs (AMD EPYC, Intel Xeon).", "a search of outer waters by a learned potential (OrbMol-v2, with a cheap continuum), 8 runs (47 to 63 atoms): 652 to 1,987 s each on 32 vCPUs (AMD EPYC, Intel Xeon).", "relaxation with outer waters by B3LYP-D4 in C-PCM water, in PySCF, 6 runs (47 to 55 atoms): 561 to 1,029 s each on 16 vCPUs (AMD EPYC, Intel Xeon).", "vibrations with outer waters by B3LYP-D4 in C-PCM water, in PySCF, 12 runs (47 to 63 atoms): 1,542 to 3,708 s each on 32 vCPUs (AMD EPYC, Intel Xeon).", "def2-TZVPD single points in PySCF, in three functionals in SMD water, 6 runs (47 to 55 atoms): 694 to 1,044 s each on 16 vCPUs (AMD EPYC, Intel Xeon).", "a search by a learned potential (OrbMol-v2, with a cheap continuum), with single points and forces by B3LYP-D4 in C-PCM water in PySCF (27 atoms): 712 s on 16 vCPUs (AMD EPYC).", "def2-TZVPD single points in PySCF, in four functionals in SMD water, and in ωB97M-V also in C-PCM and a vacuum, 4 runs (27 atoms): 558 to 782 s each on 8 vCPUs (AMD EPYC, Intel Xeon).", "relaxation with outer waters by B3LYP-D4 in C-PCM water, in PySCF, 2 runs (63 atoms): 815 to 879 s each on 32 vCPUs (AMD EPYC).", "def2-TZVPD single points in PySCF, in three functionals in SMD water, 2 runs (63 atoms): 1,379 to 1,633 s each on 32 vCPUs (AMD EPYC)."]}